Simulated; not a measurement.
{"formula": "Mn5Si3", "space_group": "P6_3/mcm", "property": "vacancy", "of": {"defect": "Mn vacancy", "site": ["Mn", "4d", "1/3", "2/3", 0], "charge": 0}, "method": {"name": "r²SCAN supercell, relaxed in a fixed cell", "program": "dft", "known_error": "In 25 pure metals the vacancy's energy was 0.3 eV from the measured one on average and up to 1.1 eV off; no alloy or metallic compound was checked, and of magnetic compounds only two oxides, whose O vacancies were 0.3 and 0.9 eV too high."}, "notes": ["It is in a ferromagnetic supercell of 96 atoms that repeats every 9.6 Å.", "In the compound the chemical potential of Mn is at most its element's, and wherever it is lower, the vacancy costs less by as much.", "An element's sites are numbered in the order in which the structure lists them.", "The remaining notes are on the crystal's structure and ground state.", "r²SCAN can give a metal moments that are too large, or that the real one lacks, and can choose the wrong order.", "r²SCAN's large moments on Mn made several metals' volumes over 5% too large in our tests."], "structure": {"cell": {"a": 6.961, "c": 4.822}, "sites": [["Mn", "4d", "1/3", "2/3", 0], ["Mn", "6g", 0.2429, 0, 0.25], ["Si", "6g", 0.5999, 0, 0.25]], "relaxed_in": "r²SCAN", "starting_structure": "a measured one from the Crystallography Open Database"}, "values": {"formation_energy_with_its_atom_put_in_its_element_eV": 1.53, "the_same_with_no_atom_moved_eV": 1.74, "element_as": "antiferromagnetic δ-Mn (space group Im-3m, lower in r²SCAN than its usual form)", "change_of_net_moment_muB": -2.5}, "ground_state": {"method": "r²SCAN", "program": "dft", "energy_above_hull_meV_per_atom": 0, "magnetic_order": "ferromagnetic"}, "notes_on_the_results": {"notes": ["Of the sites that DFT relaxed, the cheapest is Mn1.", "Relaxing moves the nearest atoms: 2 Mn by 0.09 Å inwards on average; 6 Si by 0.04 Å inwards on average.", "A learned potential (PET-OMat) gave DFT its first guesses, and found no other low minimum by pushing the atoms around this vacancy. Also relaxed: Mn2, 0.28 eV higher (its largest move is Si's 0.13 Å). That comparison is only on the relaxation's coarser k-points."]}, "run_times": {"this_property": ["The learned potential PET-OMat, relaxations of a supercell with a vacancy (95 atoms, 2 defect positions): 50 s on 16 vCPUs (AMD EPYC).", "r²SCAN relaxation in a fixed cell, 3 runs (3×3×3 k-mesh, spin-polarised, 4 steps): from 3.5 min (96 atoms) to 4.2 min (95 atoms) on 16 vCPUs (AMD EPYC), summing to 12 min.", "r²SCAN single point, 4 runs (spin-polarised): from 18 s (16 atoms, 900 k-points) to 8.4 min (95 atoms, 150 k-points) on 16 vCPUs (AMD EPYC), summing to 14 min.", "r²SCAN single point (16 atoms, 162 k-points, spin-polarised): 25 s on 4 vCPUs (AMD EPYC).", "Together these used 7.2 vCPU-hours.", "Its runs, timed or not, include those on the perfect crystal, but not any shared ones behind its element's energy."]}}